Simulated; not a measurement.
{"formula": "La2NiO4", "space_group": "Cmce", "property": "surface energy and band edges", "of": {"face": "(0 1 0)", "termination": "O, with La at 0.51 Å beneath it as cut"}, "method": {"name": "r²SCAN+U (U = 2.4 eV on Ni) on a slab, with HSE06 for the band edges that are marked so", "program": "dft", "known_error": "Magnets with a gap are untested, and on ten faces of other crystals ionisation energies were on average 0.8 eV too low in r²SCAN and 0.4 eV off in HSE06, and up to 1.7 and 1.1 too low. No slab in those tests had a U."}, "notes": ["The slab was started in the crystal's magnetic order, and no other was tried at the face.", "The moments are sizes, for each element's outermost atoms, however deep those lie. Each is within a sphere whose radius is about 0.4 of its atom's shortest bond, so a change in that bond at the face changes the value by that alone.", "The cut breaks 13.0 La–O (2.34 Å) bonds per nm², for the two new faces together.", "With a U, the d or f electrons at a face may have several states, and no other was sought.", "The slab is bare and stoichiometric. A learned potential (PET-OMat) chose its cut and starting positions, from which r²SCAN+U relaxed it, with its middle held. A reconstruction may have been missed.", "The remaining notes are on the crystal's structure and ground state.", "In our tests on oxides of divalent Mn or Ni, the gap in r²SCAN with a U was mostly too narrow, by up to 1.8 eV.", "r²SCAN+U can choose the wrong magnetic order, or give one to a crystal that really has none."], "values": {"surface_energy_J_per_m2": 1.12, "ionisation_energy_eV": 3.43, "electron_affinity_eV": 0.95, "ionisation_energy_hse06_eV": 3.97, "electron_affinity_hse06_eV": 0.55, "gap_at_face_eV": 2.47, "tensile_surface_stress_averaged_over_directions_N_per_m": 2.2, "outer_atoms_move_out_from_slab_middle_A": {"O": 0.0}, "moment_within_spheres_of_topmost_atoms_μB": {"Ni": 1.62}, "their_moment_within_spheres_in_the_crystal_μB": {"Ni": 1.61}}, "structure": {"cell": {"a": 5.475, "b": 12.445, "c": 5.609}, "sites": [["La", "8f", 0, 0.1366, 0.4873], ["Ni", "4a", 0, 0, 0], ["O", "8e", 0.25, 0.4866, 0.25], ["O", "8f", 0, 0.1778, 0.0526]], "relaxed_in": "r²SCAN+U (U = 2.4 eV on Ni)", "starting_structure": "a measured one from the Crystallography Open Database", "slab": {"atoms": 42, "thickness_A": 18.7, "surface_cell": {"a": 5.48, "b": 5.61, "gamma": 90.0}}}, "ground_state": {"method": "r²SCAN+U", "program": "dft", "energy_above_hull_meV_per_atom": 10, "magnetic_order": "antiferromagnetic"}, "run_times": {"this_property": ["The learned potential PET-OMat, first guess at the structure, which DFT may not use (14 atoms): 13 s on 4 vCPUs (AMD EPYC).", "The learned potential PET-OMat, screening and relaxations of candidate slabs, 4 runs (at most 96 atoms): from 56 s (1 face) to 3.5 min (13 faces) on 16 vCPUs, summing to 8.2 min.", "r²SCAN+U relaxation in a fixed cell, 5 runs (spin-polarised, cell with vacuum): from 1.7 min (28 atoms, 9 k-points, 6 steps) to 44 min (84 atoms, 6 k-points, 8 steps) on 16 vCPUs, summing to 86 min.", "r²SCAN+U relaxation in a fixed cell (112 atoms, 6 k-points, spin-polarised, cell with vacuum, 5 steps): 31 min on 32 vCPUs (Intel Xeon).", "r²SCAN+U single point, 10 runs (spin-polarised): from 32 s (28 atoms, 40 k-points) to 13 min (84 atoms, 8 k-points, cell with vacuum) on 16 vCPUs, summing to 33 min.", "r²SCAN+U single point (14 atoms, 4×4×4 k-mesh, spin-polarised): 21 s on 4 vCPUs (AMD EPYC).", "r²SCAN+U single point (112 atoms, 6 k-points, spin-polarised, cell with vacuum): 5.1 min on 32 vCPUs (AMD EPYC).", "r²SCAN+U single point with band energies (42 atoms, 16 k-points, bands at 38 k-points, spin-polarised, cell with vacuum): 4.2 min on 16 vCPUs (Intel Xeon).", "r²SCAN+U single point with band energies (14 atoms, 36 k-points, bands at 1 k-point, spin-polarised): 15 s on 4 vCPUs (AMD EPYC).", "r²SCAN+U single point with band energies, 2 runs (spin-polarised, cell with vacuum): 8.9 min (112 atoms, 6 k-points, bands at 17 k-points) and 17 min (84 atoms, 8 k-points, bands at 18 k-points) on 32 vCPUs.", "HSE06 single point with band energies (14 atoms, 36 k-points, bands at 2 k-points, spin-polarised): 3.1 min on 16 vCPUs (Intel Xeon).", "HSE06 single point, 2 runs (spin-polarised, cell with vacuum): 21 min (28 atoms, 9 k-points) and 54 min (56 atoms, 3 k-points) on 16 vCPUs (Intel Xeon).", "HSE06 single point (84 atoms, 4 k-points, spin-polarised, cell with vacuum): 2.6 h on 32 vCPUs (Intel Xeon).", "Together these used 171 vCPU-hours.", "These runs were for 3 cuts of its faces together."]}}